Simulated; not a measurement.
{"formula": "Zn2PdO4", "space_group": "P4_122", "property": "relaxed structure and formation energy", "method": {"name": "r²SCAN", "program": "dft", "known_error": "On oxides and halides in our tests, it missed measured formation enthalpies by 0.07 eV per atom and volumes by 1% on average. Its competing phases and elements may have used any of our builds. Put on one zero, their energies agreed within 0.13 meV per atom in nine of ten, but about one magnetic run in fifty ended in another state."}, "notes": ["A learned potential took the relaxation's first steps, and DFT finished it. No distortion of lower symmetry was looked for, except any that an order of spins or orbitals brings, so the crystal may be unstable against one.", "The hull is built from a list of measured and predicted phases of these elements, in the same method. Most of those were relaxed by a learned potential and then loosely by DFT, which in a few left the potential's cell as it was.", "In our tests the cohesive energies of 22 transition metals missed by 0.4 eV per atom on average, and a compound carries its elements' errors in proportion.", "A label such as Zn1 counts that element's sites, in the structure's order.", "The formation energy is relative to hcp Zn, fcc Pd (ferromagnetic in r²SCAN, unlike the real metal; the moments lower that metal by about 10 meV per Pd atom) and O₂ molecules.", "The gap of an oxide of Zn, Cd, In or tetravalent Sn in r²SCAN is often half the real one."], "values": {"formation_energy_eV_per_atom": -1.179, "energy_above_hull_meV_per_atom": 0, "cohesive_energy_eV_per_atom": 3.81, "band_gap_eV": 1.6, "gap_is_direct": false, "least_direct_gap_eV": 1.72, "density_g_per_cm3": 6.53, "volume_Å3_per_atom": 10.94, "magnetic_order": "none", "dimensions_of_bonding": 3, "is_polar": false, "nearest_neighbours_Å": {"Zn–O": 1.96, "Pd–O": 1.99}, "neighbours": {"Zn1": "6 O (2 at 2.05, 2 at 2.08 and 2 at 2.14 Å) [ZnO₆ octahedron, angles 82 to 101°]", "Zn2": "4 O (2 at 1.96 and 2 at 1.99 Å) [ZnO₄ tetrahedron]", "Pd": "6 O (2 at 1.99, 2 at 2.01 and 2 at 2.03 Å) [PdO₆ octahedron, angles 84 to 95°]", "O1": "3 Zn (1 at 1.96, 1 at 2.05 and 1 at 2.08 Å) and 1 Pd at 1.99 Å", "O2": "2 Zn at 1.99 and 2.14 Å and 2 Pd at 2.01 and 2.03 Å"}, "shortest_distances_of_other_pairs_Å": {"Zn–Zn": 2.91, "Pd–Pd": 3.01, "Zn–Pd": 3.01}, "lowest_mixture_of_other_formulas": [{"formula": "ZnO", "space_group": "P6_3mc", "share_of_atoms": 0.476, "formation_energy_eV_per_atom": -1.636, "structure_is_from": "the Materials Project"}, {"formula": "ZnPd3O6", "space_group": "Cmmm", "share_of_atoms": 0.476, "formation_energy_eV_per_atom": -0.772, "structure_is_by_analogy": true}, {"formula": "O2", "space_group": "C2/m", "share_of_atoms": 0.048, "formation_energy_eV_per_atom": -0.028, "structure_is_from": "the Materials Project"}], "energy_above_that_mixture_meV_per_atom": -31}, "structure": {"cell": {"a": 6.024, "c": 8.437}, "sites": [["Zn", "4a", 0, 0.2352, 0], ["Zn", "4c", 0.2516, 0.2516, 0.375], ["Pd", "4b", 0.5, 0.2481, 0], ["O", "8d", 0.0186, 0.2616, 0.7541], ["O", "8d", 0.2563, 0.4802, 0.9874]], "relaxed_in": "r²SCAN", "before_relaxation": {"source": "a calculated one from the Alexandria database", "space_group": "P4_122", "cell": {"a": 6.126, "c": 8.572}, "sites": [["Zn", "4a", 0, 0.2352, 0], ["Zn", "4c", 0.252, 0.252, 0.375], ["Pd", "4b", 0.5, 0.2481, 0], ["O", "8d", 0.0184, 0.2611, 0.7545], ["O", "8d", 0.2557, 0.4789, 0.9875]]}}, "notes_on_the_results": {"notes": ["Through its 6 O, Zn1 shares edges with 2 Zn and 4 Pd, and corners with 6 Zn (Zn–O–Zn 120 to 121°). Through its 4 O, Zn2 shares corners with 6 Zn (Zn–O–Zn 120 to 121°) and 6 Pd. Through its 6 O, Pd shares edges with 4 Zn and 2 Pd, and corners with 6 Zn.", "Another structure of this formula, one built by analogy with a form of Zn₂PtO₄, in space group Imma, lies 19 meV per atom above the crystal.", "The relaxed crystal is itself among the listed phases, one from Alexandria.", "No moments survive from a start with parallel spins.", "The band gap is indirect, from a point near k = (0, 0, 0.33) to A. The least direct gap lies at a point near k = (0.5, 0.5, 0.46). Here k is in the reciprocal axes of the conventional cell."]}, "run_times": {"relaxation_and_ground_state": ["The learned potential PET-MAD, first guess at the structure, which DFT may not use (28 atoms): 15 s on 4 vCPUs (AMD EPYC).", "r²SCAN single point, 2 runs (28 atoms): 30 s (36 k-points, spin-polarised) and 48 s (150 k-points) on 4 vCPUs (AMD EPYC).", "r²SCAN relaxation (28 atoms, 36 k-points, 6 steps): 14 s on 16 vCPUs (AMD EPYC).", "r²SCAN single point with band energies, 3 runs (28 atoms, 36 k-points): from 19 s (bands at 45 k-points) to 21 s (bands at 59 k-points) on 16 vCPUs (AMD EPYC), summing to 61 s.", "r²SCAN single point with band energies (28 atoms, 36 k-points, bands at 18 k-points): 37 s on 4 vCPUs (AMD EPYC).", "Together these used 29 vCPU-minutes."]}}